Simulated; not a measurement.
{"formula": "TiTaGaN", "space_group": "P-6m2", "property": "orbital make-up of the electronic states", "method": {"name": "r²SCAN, with Löwdin's projections of the states", "program": "our DFT code", "known_error": "In our tests on 61 crystals, our DFT code and VASP agreed within 0.05 eV on a centre and 1 point on a share nine times in ten, but another choice of orbitals often changes a share by 10 to 60% of itself, and typically moves a centre by 0.1 eV, or by 0.3 for an early metal's d and 0.7 for a metal's p."}, "notes": ["Our DFT code projects the states on free atoms' orbitals, made orthogonal by Löwdin's method, and our own script averages over energy, so counts and shares are approximate.", "A shell's centre is the mean energy of the middle 80% of its filled states, over all its element's atoms, and its marks are the means around their 10% and 90% points. Its count includes its share of the bonds, so a formally empty shell has one too.", "What a shell has below the lowest energy that is counted, as in the 2s bands of N, O and F, is left out, so its count can be short.", "Energies are from the Fermi level, and states are counted down to −12 eV, or −17 for Ga 4s. A shell may have gaps between its marks, so its centre is a mean and needn't be a level. Weight in a distant band can pull a mark far out, and the centre too.", "Densities of states are of both spins, and are converged to about 5%, except beside narrow peaks and in dips. Those at the Fermi level are averaged over about 0.1 eV, so beside a steep edge they take in its tail.", "The rest of the states lies in shells that aren't named, such as most elements' outer s, or in no orbital, as between the atoms. Most metals' empty p shells aren't projected on, so their neighbours' counts and shares take in part of that weight.", "These states are calculated without spin–orbit coupling, which would split Ta 5d."], "values": {"filled_shells": {"Ti 3d": {"electrons_per_atom": 2.7, "centre_eV": -2.81, "lower_mark_eV": -6.9, "upper_mark_eV": -0.3}, "Ta 5d": {"electrons_per_atom": 3.7, "centre_eV": -3.62, "lower_mark_eV": -7.4, "upper_mark_eV": -0.9}, "Ga 4s": {"electrons_per_atom": 1.1, "centre_eV": -6.85, "lower_mark_eV": -9.9, "upper_mark_eV": -3.5}, "Ga 4p": {"electrons_per_atom": 2.2, "centre_eV": -3.57, "lower_mark_eV": -8.0, "upper_mark_eV": -1.4}, "N 2p": {"electrons_per_atom": 4.1, "centre_eV": -6.54, "lower_mark_eV": -7.9, "upper_mark_eV": -4.8}}, "states_at_the_fermi_level_per_eV_per_atom": 0.48, "mean_states_per_eV_per_atom_in_ranges_from_the_fermi_level": {"−1.5 to 0 eV": 0.31, "−0.3 to 0 eV": 0.43, "0 to 0.3 eV": 0.53, "0 to 1.5 eV": 0.67}, "shares_at_the_fermi_level_percent": {"Ti 3d": 48, "Ta 5d": 35, "Ga 4p": 6, "N 2p": 5, "Ga 4s": 2, "the rest": 3}, "states_at_the_fermi_level_per_eV_per_atom_of_its_element": {"Ti 3d": 0.93, "Ta 5d": 0.68, "Ga 4s": 0.033, "Ga 4p": 0.12, "N 2p": 0.098}}, "structure": {"cell": {"a": 3.005, "c": 13.599}, "sites": [["Ti", "2g", 0, 0, 0.3419], ["Ta", "2h", "1/3", "2/3", 0.1615], ["Ga", "1a", 0, 0, 0], ["Ga", "1d", "1/3", "2/3", 0.5], ["N", "2i", "2/3", "1/3", 0.2588]], "relaxed_in": "r²SCAN", "starting_structure": "a calculated one from the Open Quantum Materials Database"}, "ground_state": {"method": "r²SCAN", "program": "our DFT code", "energy_above_hull_meV_per_atom": 106, "magnetic_order": "none"}, "notes_on_the_results": {"notes": ["Within 1.5 eV of the Fermi level the density of states, per eV and atom and averaged over about 0.1 eV, is highest (1.03) at the upper end of that range. Within 1.5 eV of the Fermi level it is lowest (0.17) at −1.00 eV."]}, "run_times": {"this_property": ["Our DFT code, r²SCAN single point with density of states (8 atoms, 588 k-points, 3,125-point k-mesh for the density of states): 46 s on 4 vCPUs (AMD EPYC)."]}}